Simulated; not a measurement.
{"formula": "YHfCo4", "space_group": "F-43m", "property": "magnetic ordering temperature, exchange couplings and magnons", "method": {"name": "r²SCAN linear response, with a classical Monte Carlo", "program": "The DFT code and UppASD 6.0.2"}, "notes": ["The spins are turned slightly, with all the electrons free to relax, and the energy is mapped on E = −Σ J e·e over pairs of unit vectors, so a positive J favours parallel spins.", "The Curie–Weiss temperature is much rougher than an ordering temperature, and can have the wrong sign where couplings compete.", "A coupling's neighbours are the number of such pairs that an atom of its first site has, on average.", "The values leave out spin–orbit coupling.", "The remaining notes are on the crystal's structure and ground state.", "r²SCAN puts the magnetic metals Cr, Fe and Co too low in energy beside many of their compounds, so one that has been made can seem unstable, most of all where that element is among its competing phases.", "r²SCAN can give a metal moments that are too large, or that the real one lacks, and can choose the wrong order."], "caution": "Some of these results are doubtful; see the notes after them.", "values": {"curie_temperature_K": 513, "mean_field_temperature_K": 815, "curie_weiss_temperature_K": 815, "model_keeps_the_order": true, "magnon_bandwidth_meV": 626, "mean_spins_with_what_they_induce_μB": {"Co": 0.93}, "chief_couplings": [{"pair": "Co–Co", "distance_Å": 2.47, "neighbours": 3, "J_meV": 33.1}, {"pair": "Co–Co", "distance_Å": 2.5, "neighbours": 3, "J_meV": 33.0}, {"pair": "Co–Co", "distance_Å": 4.3, "neighbours": 12, "J_meV": 3.6}, {"pair": "Co–Co", "distance_Å": 4.97, "neighbours": 6, "J_meV": -0.9}, {"pair": "Co–Co", "distance_Å": 4.97, "neighbours": 6, "J_meV": 0.3}, {"pair": "Co–Co", "distance_Å": 5.55, "neighbours": 6, "J_meV": -1.4}, {"pair": "Co–Co", "distance_Å": 5.55, "neighbours": 6, "J_meV": -0.9}, {"pair": "Co–Co", "distance_Å": 7.45, "neighbours": 12, "J_meV": -0.6}, {"pair": "Co–Co", "distance_Å": 7.45, "neighbours": 6, "J_meV": 0.3}]}, "structure": {"cell": {"a": 7.023}, "sites": [["Y", "4a", 0, 0, 0], ["Hf", "4c", 0.25, 0.25, 0.25], ["Co", "16e", 0.6244, 0.6244, 0.6244]], "relaxed_in": "r²SCAN", "starting_structure": "a calculated one from the Alexandria database"}, "ground_state": {"method": "r²SCAN", "program": "dft", "energy_above_hull_meV_per_atom": 98, "magnetic_order": "ferromagnetic"}, "notes_on_the_results": {"notes": ["In this calculation it is a metal. The moments on Y (0.43 μB) and Hf (0.61 μB) count as induced, and not as spins. Induced moments are by Hirshfeld's partitioning.", "All of one atom's couplings add up to: Co +211 meV. The model fades them out between 12 and 24 Å, and each sum is of the faded ones, though the chief couplings are given whole.", "In the model this order is stable against every small turn, so no spiral, canting or other order lies lower.", "Moments this small change their size as they turn, which the model leaves out, so the temperatures may be wrong by a factor of two or more.", "The magnons are from linear spin-wave theory without anisotropy, and the stiffness D of ħω = Dq² is 316 meV Å². That is an exchange stiffness A of 5.4 pJ/m. But the long waves depend too much on distant couplings for that to be given as a value. The higher magnons would be broadened by the electrons' spin flips. The model holds these small moments at a fixed size, so its magnons may be far off.", "The response is on a k-mesh of 1,024 points, with a smearing of 0.1 eV.", "A metal's distant couplings converge slowly. In our test on 142 metals of up to 16 atoms, by the force theorem, a k-mesh 1.5 times as fine, with the couplings faded out by 36 Å, changed the mean-field temperature by a median 1%. It changed those stiffnesses and magnon speeds that we would give as values by a median 3%, and one in ten by over 14%, and it reversed the order's stability against small turns in 9 of the metals."]}, "run_times": {"this_property": ["r²SCAN single point (6 atoms, 6×6×6 k-mesh, spin-polarised, light settings): 4 s on 4 vCPUs (AMD EPYC).", "r²SCAN single point with exchange couplings (6 atoms, 1,024 k-points, spin-polarised): 9.7 min on 8 vCPUs (Intel Xeon).", "UppASD, classical Heisenberg Monte Carlo temperature scan with the model's ground state and spin waves (4 spins and 5,416 couplings per cell, supercells of some thousands of spins): 9.0 min on 4 vCPUs (AMD EPYC).", "Together these used 1.9 vCPU-hours."]}}